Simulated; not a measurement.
{"formula": "Ba2Ag4In3Ga", "space_group": "P-4m2", "property": "electric field gradients and quadrupole couplings", "method": {"name": "r²SCAN", "program": "dft", "known_error": "In our tests on 74 crystals, 83 quadrupole couplings of various elements lay typically 10% from the measured ones, and within 25% four times in five, though small ones can be far off."}, "notes": ["The gradients are for atoms at rest. Vzz is the tensor's principal value of largest size. A coupling is the size of eQVzz/h, for the isotope's tabulated quadrupole moment Q (Stone, IAEA, INDC(NDS)-0833, 2021). A site's number counts its element's sites in the structure's order.", "Spin–orbit coupling is left out, which can move the gradients at and beside In. In our tests it moved some heavy elements' by next to nothing, and Bi's in Bi₂Se₃ by over half."], "values": {"sites": {"Ba": {"Vzz_1e21_V_per_m2": 1.39, "asymmetry": 0.33, "isotope": "137Ba", "quadrupole_coupling_size_MHz": 7.95, "highest_NQR_line_MHz": 4.04}, "Ag1": {"Vzz_1e21_V_per_m2": 3.22, "asymmetry": 0.0}, "Ag2": {"Vzz_1e21_V_per_m2": 3.24, "asymmetry": 0.0}, "Ag3": {"Vzz_1e21_V_per_m2": null}, "In1": {"Vzz_1e21_V_per_m2": -6.22, "asymmetry": 0.0, "isotope": "115In", "quadrupole_coupling_size_MHz": 116, "highest_NQR_line_MHz": 19.3}, "In2": {"Vzz_1e21_V_per_m2": 0.59, "asymmetry": 0.18, "isotope": "115In", "quadrupole_coupling_size_MHz": 11.0, "highest_NQR_line_MHz": 1.83}, "Ga": {"Vzz_1e21_V_per_m2": -3.21, "asymmetry": 0.0, "Vzz_axis": "along c", "isotope": "69Ga", "quadrupole_coupling_size_MHz": 13.3, "highest_NQR_line_MHz": 6.64}}}, "structure": {"cell": {"a": 4.838, "c": 11.206}, "sites": [["Ba", "2g", 0, 0.5, 0.2525], ["Ag", "1a", 0, 0, 0], ["Ag", "1b", 0.5, 0.5, 0], ["Ag", "2g", 0, 0.5, 0.6244], ["In", "1c", 0.5, 0.5, 0.5], ["In", "2g", 0, 0.5, 0.8763], ["Ga", "1d", 0, 0, 0.5]], "relaxed_in": "r²SCAN", "starting_structure": "a calculated one from the Alexandria database"}, "ground_state": {"method": "r²SCAN", "program": "dft", "energy_above_hull_meV_per_atom": 63, "magnetic_order": "none"}, "notes_on_the_results": {"notes": ["In 10²¹ V/m², Vzz comes out as −0.07 (asymmetry 0.35) at Ag3. That isn't given as a value, since it changes much with the k-points.", "By Löwdin's projections, Ga's p orbital along the axis of Vzz holds 0.81 electrons, and the two across it 0.70 each on average. These counts move charge from anions to cations, so they compare only between sites with like neighbours, and to about 0.03 electron. In our tests an imbalance of under 0.2 electron followed the gradient poorly.", "At Ba, Ag1, Ag2, In1 and In2, a coarser mesh of k-points may change the gradient by up to a quarter, or by 0.04 × 10²¹ V/m² where it is small."]}, "run_times": {"this_property": ["r²SCAN single point with electric field gradients, 2 runs (10 atoms): 19 s (726 k-points) and 27 s (1,440 k-points) on 16 vCPUs (AMD EPYC).", "r²SCAN single point (10 atoms, 384 k-points): 47 s on 4 vCPUs (AMD EPYC).", "Together these used 15 vCPU-minutes."]}}